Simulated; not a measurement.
{"formula": "RbCoVSe3", "space_group": "P2_1/m", "property": "refractive index and optical absorption", "method": {"name": "r²SCAN by independent particles, moved to HSE06's gap, without excitons, local fields, phonons or spin–orbit coupling", "program": "dft", "known_error": "We have no test on magnets, and in our tests on 54 other crystals with direct gaps over 1.2 eV, it missed the refractive index measured below the gap by 3% on average."}, "notes": ["HSE06 can open a false gap in a magnetic chalcogenide, pnictide or intermetallic compound of V, Cr, Fe, Co or Ni that is really a metal, or make a real gap far too wide: in one of our tests three times the measured one.", "The onsets share the error of HSE06's gap. In our tests on 44 magnetic insulators of 3d metals, HSE06 missed the measured gap, mostly an edge of absorption, by 0.7 eV on average, and was usually too wide.", "The remaining notes are on the crystal's structure and ground state.", "r²SCAN's large moments can open a gap in a chalcogenide or pnictide of Fe, Co or Ni that is really a metal, as FeSe is, though a real gap may also be over twice as wide.", "r²SCAN can choose the wrong magnetic order, or give one to a crystal that really has none."], "caution": "Some of these results are doubtful; see the notes after them.", "values": {"refractive_index_at_long_wavelengths": 3.02, "electronic_permittivity": 9.32, "refractive_index_at_589_nm": 3.04, "refractive_index_at_589_nm_by_polarisation": {"at 5° from c": 3.88, "along b": 2.72, "nearly perpendicular to the bc plane": 2.52}, "birefringence_at_long_wavelengths": 1.02, "birefringence_at_589_nm": 1.365, "abbe_number": null, "onset_of_direct_absorption_at_1_per_μm_eV": 1.13, "onset_above_band_gap_eV": 0.05, "onset_of_direct_absorption_at_10_per_μm_eV": 1.37, "direct_absorption_at_589_nm_per_μm": 36, "efficiency_of_an_ideal_solar_cell_0.5_μm_thick_by_direct_absorption_percent": 31.4}, "structure": {"cell": {"a": 8.806, "b": 3.786, "c": 9.985, "beta": 117.73}, "sites": [["Rb", "2e", 0.0104, 0.25, 0.2507], ["Co", "2e", 0.5348, 0.25, 0.6126], ["V", "2e", 0.4716, 0.25, 0.1603], ["Se", "2e", 0.3455, 0.25, 0.8663], ["Se", "2e", 0.6614, 0.25, 0.4434], ["Se", "2e", 0.7399, 0.25, 0.8647]], "relaxed_in": "r²SCAN", "starting_structure": "a calculated one from the Alexandria database"}, "ground_state": {"method": "r²SCAN", "program": "dft", "energy_above_hull_meV_per_atom": 17, "magnetic_order": "antiferromagnetic"}, "notes_on_the_results": {"notes": ["Every transition is moved up by 0.73 eV, which makes the least direct gap 1.10 eV, as in HSE06. That is also its band gap, to within 0.02 eV.", "The transition across r²SCAN's least direct gap is forbidden or nearly so: its Kane energy 2|p|²/m is under 0.01 eV. No transition at that point up to 3.0 eV higher has a mean Kane energy of 1 eV.", "Some polarisation reaches 1 per μm at 1.12 eV, and at 1.27 eV all of them do, a spread of 0.15 eV. The first polarisation lies along b and the last at 40° from a, 90° apart.", "Up to 8 eV, the mean ε₂, smoothed by 0.1 eV, has peaks of 9.5 at 2.1 eV, 6.0 at 3.4 eV, 6.6 at 4.7 eV and 5.0 at 6.9 eV.", "Light of 589 nm lies above the direct gap, so the index there is the real part of a complex one, which we haven't tested and which can change fast with the wavelength. The mean index doesn't rise from 656 nm to 486, where it is 3.16 and 2.28, so it has no Abbe number.", "The mean indices, the absorption, its onsets and the efficiency are from n and k averaged over the three principal polarisations, whose permittivities are the eigenvalues of the complex tensor. The electronic permittivity is the mean of those eigenvalues in the static limit, and so needn't be the mean index squared. At 589 nm the three polarisations have indices of 2.51, 2.72 and 3.90, and coefficients 4πk/λ of 4.0, 28 and 76 per μm. The principal polarisations aren't all linear here, so their indices differ from those of linear ones, which give the birefringence. The onsets that are given for single polarisations are for linear ones, which needn't be these. Where the polarisations differ much, a real film or powder can be far from their mean, depending on its grains' size and orientation.", "Sunlight (AM1.5G) offers 44.5 mA/cm² above the band gap of 1.09 eV, of which a film 500 nm thick on a mirror, with no reflection at its front, absorbs 43.0. With only the radiative loss of a perfect absorber with that gap, a film's efficiency would be 31.4%. That is as uncertain as the absorption near the edge.", "The shift exceeds the gap that it corrects, so the strength of the absorption near the edge is uncertain. Where that absorption is strong, the index is uncertain too, even at long wavelengths. In a magnet one shift for all transitions is crude, and those within an ion's own shell, which colour many such crystals, are missing."]}, "run_times": {"this_property": ["HSE06 single point with band energies, 2 runs (24 atoms, 18 k-points, bands at 10 k-points, spin-polarised): 56 s to 2.5 min each on 32 vCPUs.", "PBEsol+U single point, 6 runs (24 atoms, 6 k-points, spin-polarised): 16 to 40 s each on 4 vCPUs (Intel Xeon), summing to 2.6 min.", "PBEsol+U search for the lowest filling of the orbitals (24 atoms, 6 k-points, spin-polarised, light settings): 8.1 min on 4 vCPUs (Intel Xeon).", "r²SCAN single point with independent-particle optics (24 atoms, 80 k-points, 40-point k-mesh for the optics, 322 bands, k·p interpolation between the k-points, spin-polarised): 2.7 min on 16 vCPUs (Intel Xeon).", "r²SCAN single point with independent-particle optics (24 atoms, 80 k-points, 1 k-point for the optics, 70 empty bands, spin-polarised): 4.3 min on 16 vCPUs (Intel Xeon).", "Together these used 4.4 vCPU-hours."]}}